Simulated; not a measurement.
{"material": "amorphous Al₀.₅Ti₀.₅O₁.₅N₀.₁₇ on GaN", "family": "amorphous insulators on GaN and silicon carbide", "design": {"channel": "GaN", "host": "Al", "guest": "Ti", "share": 0.5, "nitrogen": 0.1}, "what": "one periodic stack of amorphous Al₀.₅Ti₀.₅O₁.₅N₀.₁₇ and GaN(0001), with two interfaces", "formula": "Al22Ga120Ti22H18N128O74", "method": "Quenched from the melt with the learned potential PET-MAD, and partly relaxed in r²SCAN with the channel's inner planes held. The barriers use this stack's line-up, HSE06 edges for the channel, and dielectric-dependent PBE0 edges for the vibrating glass. The channel is two mirrored halves, whose backs are capped with hydrogen and face each other across a gap.", "check_against_measurements": {"summary": "Barriers for holes were compared with 18 photoemission values from three groups, mostly of simple oxides on GaN. A change of insulator within one group's values was 0.63 eV off, against 1.03 eV for predicting no change, but among the metal oxides alone it was hardly better than predicting no change. Barriers for electrons failed the same check (1.6 eV off, no better than no change), and oxynitrides, the interface's own dipole and the other properties are unchecked.", "properties": {"barrier for holes": {"bar": "missed, with an error in a change of 0.63 eV, where 0.5 was allowed and predicting no change gives 1.03", "least_change_taken_as_resolved": "0.65 eV"}}, "failed": {"barrier for electrons": "an error in a change of 1.63 eV, against a bar of 0.50 and 1.60 for predicting no change"}}, "known_limit": "Against 12 measured cases on GaN and SiC, ten of this method's conduction edges were within about 0.8 eV, as often high as low. MgO's was about 3 eV too low, and that of an oxide of Al and Ti 1.5 eV too high. So a change in the barrier for electrons between insulators was no better than predicting none.", "caveats": ["By our own rule, a cell is partly crystallised if its cations' strongest Bragg peak is over half a perfect crystal's. Glassy ones have 0.15 to 0.4 of it, and some lie between.", "The hybrid's gaps of these glasses can miss those of real films by about 2 eV either way. Silica's is 9.9 eV against a measured 8.9 (Afanas'ev and Stesmans, 2000), and MgO's barriers on GaN are 2.3 eV for holes and 0.1 for electrons, against a measured 1.2 and 2.8 (Supardan and colleagues, 2019)."], "why_null": "On GaN, this method put the conduction edge about 3 eV too low for MgO, and 1.5 eV too high for an oxide of Al and Ti, so it gives no barrier for electrons for insulators like those.", "against_photoemission": "This very pair wasn't compared. In the check's Al₀.₆₄Ti₀.₃₆O₁.₆₈ on GaN, the insulator's conduction edge over the channel's valence edge is 1.55 eV above one group's measured value, and the barrier for holes is 0.66 eV above one group's measured value. Nitrogen moves the valence edge, and this design may miss by another amount.", "quench_ps": 13.8, "partly_crystallised": false, "strongest_bragg_peak_of_the_cations": 0.193, "barriers_ev": {"electrons": null, "holes": 0.463}, "r2scan_gap_at_one_k_point_ev": 1.757, "largest_force_left_ev_angstrom": 0.094, "structure_from_learned_potential": {"lattice_angstrom": [[9.567, 5.524, 0.0], [-9.567, 5.524, 0.0], [0.0, 0.0, 45.112]], "sites_fractional": [["Ga", 0.9968, 0.4989, 0.6206], ["Ga", 0.1634, 0.8305, 0.6192], ["Ga", 0.9985, 0.9989, 0.6212], ["Ga", 0.161, 0.331, 0.6237], ["Ga", 0.3351, 0.6693, 0.6234], ["Ga", 0.3318, 0.1692, 0.6216], ["Ga", 0.4994, 0.4977, 0.6222], ["Ga", 0.6616, 0.8325, 0.6198], ["Ga", 0.499, 0.0009, 0.6223], ["Ga", 0.6635, 0.3319, 0.6241], ["Ga", 0.8311, 0.6699, 0.6228], ["Ga", 0.8303, 0.1647, 0.6214], ["N", 0.167, 0.664, 0.6076], ["N", 0.3314, 0.0014, 0.6084], ["N", 0.1647, 0.1674, 0.6078], ["N", 0.3302, 0.4981, 0.6098], ["N", 0.4975, 0.8346, 0.6068], ["N", 0.4991, 0.3311, 0.6075], ["N", 0.6642, 0.6667, 0.6073], ["N", 0.8312, 0.9991, 0.6074], ["N", 0.6664, 0.1688, 0.608], ["N", 0.828, 0.501, 0.6091], ["N", 0.9963, 0.8325, 0.6066], ["N", 0.9969, 0.3299, 0.6074], ["Ga", 0.1673, 0.6659, 0.5642], ["Ga", 0.3336, 0.0008, 0.5645], ["Ga", 0.1666, 0.1672, 0.5645], ["Ga", 0.3328, 0.4997, 0.5654], ["Ga", 0.4994, 0.8334, 0.564], ["Ga", 0.5004, 0.3331, 0.5645], ["Ga", 0.6666, 0.6664, 0.5643], ["Ga", 0.8332, 0.0001, 0.5641], ["Ga", 0.6668, 0.1674, 0.5647], ["Ga", 0.8318, 0.5, 0.565], ["Ga", 0.9988, 0.833, 0.5639], ["Ga", 0.9999, 0.3323, 0.5643], ["N", 0.0, 0.5, 0.5502], ["N", 0.1667, 0.8333, 0.5502], ["N", 0.0, 0.0, 0.5502], ["N", 0.1667, 0.3333, 0.5502], ["N", 0.3333, 0.6667, 0.5502], ["N", 0.3333, 0.1667, 0.5502], ["N", 0.5, 0.5, 0.5502], ["N", 0.6667, 0.8333, 0.5502], ["N", 0.5, 0.0, 0.5502], ["N", 0.6667, 0.3333, 0.5502], ["N", 0.8333, 0.6667, 0.5502], ["N", 0.8333, 0.1667, 0.5502], ["Ga", 0.0, 0.5, 0.5068], ["Ga", 0.1667, 0.8333, 0.5068], ["Ga", 0.0, 0.0, 0.5068], ["Ga", 0.1667, 0.3333, 0.5068], ["Ga", 0.3333, 0.6667, 0.5068], ["Ga", 0.3333, 0.1667, 0.5068], ["Ga", 0.5, 0.5, 0.5068], ["Ga", 0.6667, 0.8333, 0.5068], ["Ga", 0.5, 0.0, 0.5068], ["Ga", 0.6667, 0.3333, 0.5068], ["Ga", 0.8333, 0.6667, 0.5068], ["Ga", 0.8333, 0.1667, 0.5068], ["N", 0.1667, 0.6667, 0.4926], ["N", 0.3333, 1.0, 0.4926], ["N", 0.1667, 0.1667, 0.4926], ["N", 0.3333, 0.5, 0.4926], ["N", 0.5, 0.8333, 0.4926], ["N", 0.5, 0.3333, 0.4926], ["N", 0.6667, 0.6667, 0.4926], ["N", 0.8333, 1.0, 0.4926], ["N", 0.6667, 0.1667, 0.4926], ["N", 0.8333, 0.5, 0.4926], ["N", 0.0, 0.8333, 0.4926], ["N", 1.0, 0.3333, 0.4926], ["Ga", 0.1667, 0.6667, 0.4492], ["Ga", 0.3333, 1.0, 0.4492], ["Ga", 0.1667, 0.1667, 0.4492], ["Ga", 0.3333, 0.5, 0.4492], ["Ga", 0.5, 0.8333, 0.4492], ["Ga", 0.5, 0.3333, 0.4492], ["Ga", 0.6667, 0.6667, 0.4492], ["Ga", 0.8333, 1.0, 0.4492], ["Ga", 0.6667, 0.1667, 0.4492], ["Ga", 0.8333, 0.5, 0.4492], ["Ga", 0.0, 0.8333, 0.4492], ["Ga", 1.0, 0.3333, 0.4492], ["N", 0.0, 0.5, 0.4351], ["N", 0.1667, 0.8333, 0.4351], ["N", 0.0, 0.0, 0.4351], ["N", 0.1667, 0.3333, 0.4351], ["N", 0.3333, 0.6667, 0.4351], ["N", 0.3333, 0.1667, 0.4351], ["N", 0.5, 0.5, 0.4351], ["N", 0.6667, 0.8333, 0.4351], ["N", 0.5, 0.0, 0.4351], ["N", 0.6667, 0.3333, 0.4351], ["N", 0.8333, 0.6667, 0.4351], ["N", 0.8333, 0.1667, 0.4351], ["Ga", 0.0, 0.5, 0.3917], ["Ga", 0.1667, 0.8333, 0.3917], ["Ga", 0.0, 0.0, 0.3917], ["Ga", 0.1667, 0.3333, 0.3917], ["Ga", 0.3333, 0.6667, 0.3917], ["Ga", 0.3333, 0.1667, 0.3917], ["Ga", 0.5, 0.5, 0.3917], ["Ga", 0.6667, 0.8333, 0.3917], ["Ga", 0.5, 0.0, 0.3917], ["Ga", 0.6667, 0.3333, 0.3917], ["Ga", 0.8333, 0.6667, 0.3917], ["Ga", 0.8333, 0.1667, 0.3917], ["N", 0.1667, 0.6667, 0.3775], ["N", 0.3333, 1.0, 0.3775], ["N", 0.1667, 0.1667, 0.3775], ["N", 0.3333, 0.5, 0.3775], ["N", 0.5, 0.8333, 0.3775], ["N", 0.5, 0.3333, 0.3775], ["N", 0.6667, 0.6667, 0.3775], ["N", 0.8333, 1.0, 0.3775], ["N", 0.6667, 0.1667, 0.3775], ["N", 0.8333, 0.5, 0.3775], ["N", 0.0, 0.8333, 0.3775], ["N", 1.0, 0.3333, 0.3775], ["H", 0.3333, 1.0, 0.3549], ["H", 0.1667, 0.1667, 0.3549], ["H", 0.3333, 0.5, 0.3549], ["H", 0.5, 0.8333, 0.3549], ["H", 0.6667, 0.6667, 0.3549], ["H", 0.6667, 0.1667, 0.3549], ["H", 0.8333, 0.5, 0.3549], ["H", 0.0, 0.8333, 0.3549], ["H", 1.0, 0.3333, 0.3549], ["Ga", 0.9962, 0.4948, 0.0018], ["Ga", 0.1676, 0.8362, 0.0029], ["Ga", 0.0109, 0.0033, 0.9996], ["Ga", 0.1705, 0.3349, 0.001], ["Ga", 0.3346, 0.667, 0.0026], ["Ga", 0.3422, 0.1696, 0.9959], ["Ga", 0.5005, 0.4963, 0.998], ["Ga", 0.6669, 0.8291, 0.0019], ["Ga", 0.5047, 0.0016, 0.0032], ["Ga", 0.6695, 0.332, 0.9993], ["Ga", 0.8341, 0.6686, 0.9979], ["Ga", 0.8391, 0.1674, 0.0002], ["N", 0.1649, 0.6651, 0.0144], ["N", 0.3363, 0.0025, 0.0143], ["N", 0.178, 0.1711, 0.0147], ["N", 0.3387, 0.5023, 0.0138], ["N", 0.5015, 0.8325, 0.0158], ["N", 0.504, 0.3341, 0.0131], ["N", 0.6649, 0.6615, 0.0143], ["N", 0.8371, 0.998, 0.013], ["N", 0.673, 0.1677, 0.0152], ["N", 0.8329, 0.5016, 0.0138], ["N", 0.999, 0.8325, 0.0146], ["N", 0.0031, 0.334, 0.0156], ["Ga", 0.1661, 0.6662, 0.0581], ["Ga", 0.3338, 0.0018, 0.0577], ["Ga", 0.169, 0.1673, 0.0572], ["Ga", 0.3346, 0.4996, 0.0575], ["Ga", 0.5005, 0.8334, 0.0586], ["Ga", 0.4999, 0.333, 0.0566], ["Ga", 0.6662, 0.6649, 0.0573], ["Ga", 0.8344, 0.0002, 0.0571], ["Ga", 0.6684, 0.1677, 0.0579], ["Ga", 0.8325, 0.5005, 0.0572], ["Ga", 0.9986, 0.8329, 0.0576], ["Ga", 0.0006, 0.3332, 0.0582], ["N", 0.0, 0.5, 0.0718], ["N", 0.1667, 0.8333, 0.0718], ["N", 0.0, 0.0, 0.0718], ["N", 0.1667, 0.3333, 0.0718], ["N", 0.3333, 0.6667, 0.0718], ["N", 0.3333, 0.1667, 0.0718], ["N", 0.5, 0.5, 0.0718], ["N", 0.6667, 0.8333, 0.0718], ["N", 0.5, 0.0, 0.0718], ["N", 0.6667, 0.3333, 0.0718], ["N", 0.8333, 0.6667, 0.0718], ["N", 0.8333, 0.1667, 0.0718], ["Ga", 0.0, 0.5, 0.1151], ["Ga", 0.1667, 0.8333, 0.1151], ["Ga", 0.0, 0.0, 0.1151], ["Ga", 0.1667, 0.3333, 0.1151], ["Ga", 0.3333, 0.6667, 0.1151], ["Ga", 0.3333, 0.1667, 0.1151], ["Ga", 0.5, 0.5, 0.1151], ["Ga", 0.6667, 0.8333, 0.1151], ["Ga", 0.5, 0.0, 0.1151], ["Ga", 0.6667, 0.3333, 0.1151], ["Ga", 0.8333, 0.6667, 0.1151], ["Ga", 0.8333, 0.1667, 0.1151], ["N", 0.1667, 0.6667, 0.1293], ["N", 0.3333, 1.0, 0.1293], ["N", 0.1667, 0.1667, 0.1293], ["N", 0.3333, 0.5, 0.1293], ["N", 0.5, 0.8333, 0.1293], ["N", 0.5, 0.3333, 0.1293], ["N", 0.6667, 0.6667, 0.1293], ["N", 0.8333, 1.0, 0.1293], ["N", 0.6667, 0.1667, 0.1293], ["N", 0.8333, 0.5, 0.1293], ["N", 0.0, 0.8333, 0.1293], ["N", 1.0, 0.3333, 0.1293], ["Ga", 0.1667, 0.6667, 0.1727], ["Ga", 0.3333, 1.0, 0.1727], ["Ga", 0.1667, 0.1667, 0.1727], ["Ga", 0.3333, 0.5, 0.1727], ["Ga", 0.5, 0.8333, 0.1727], ["Ga", 0.5, 0.3333, 0.1727], ["Ga", 0.6667, 0.6667, 0.1727], ["Ga", 0.8333, 1.0, 0.1727], ["Ga", 0.6667, 0.1667, 0.1727], ["Ga", 0.8333, 0.5, 0.1727], ["Ga", 0.0, 0.8333, 0.1727], ["Ga", 1.0, 0.3333, 0.1727], ["N", 0.0, 0.5, 0.1869], ["N", 0.1667, 0.8333, 0.1869], ["N", 0.0, 0.0, 0.1869], ["N", 0.1667, 0.3333, 0.1869], ["N", 0.3333, 0.6667, 0.1869], ["N", 0.3333, 0.1667, 0.1869], ["N", 0.5, 0.5, 0.1869], ["N", 0.6667, 0.8333, 0.1869], ["N", 0.5, 0.0, 0.1869], ["N", 0.6667, 0.3333, 0.1869], ["N", 0.8333, 0.6667, 0.1869], ["N", 0.8333, 0.1667, 0.1869], ["Ga", 0.0, 0.5, 0.2303], ["Ga", 0.1667, 0.8333, 0.2303], ["Ga", 0.0, 0.0, 0.2303], ["Ga", 0.1667, 0.3333, 0.2303], ["Ga", 0.3333, 0.6667, 0.2303], ["Ga", 0.3333, 0.1667, 0.2303], ["Ga", 0.5, 0.5, 0.2303], ["Ga", 0.6667, 0.8333, 0.2303], ["Ga", 0.5, 0.0, 0.2303], ["Ga", 0.6667, 0.3333, 0.2303], ["Ga", 0.8333, 0.6667, 0.2303], ["Ga", 0.8333, 0.1667, 0.2303], ["N", 0.1667, 0.6667, 0.2445], ["N", 0.3333, 1.0, 0.2445], ["N", 0.1667, 0.1667, 0.2445], ["N", 0.3333, 0.5, 0.2445], ["N", 0.5, 0.8333, 0.2445], ["N", 0.5, 0.3333, 0.2445], ["N", 0.6667, 0.6667, 0.2445], ["N", 0.8333, 1.0, 0.2445], ["N", 0.6667, 0.1667, 0.2445], ["N", 0.8333, 0.5, 0.2445], ["N", 0.0, 0.8333, 0.2445], ["N", 1.0, 0.3333, 0.2445], ["H", 0.3333, 1.0, 0.2671], ["H", 0.1667, 0.1667, 0.2671], ["H", 0.3333, 0.5, 0.2671], ["H", 0.5, 0.8333, 0.2671], ["H", 0.6667, 0.6667, 0.2671], ["H", 0.6667, 0.1667, 0.2671], ["H", 0.8333, 0.5, 0.2671], ["H", 0.0, 0.8333, 0.2671], ["H", 1.0, 0.3333, 0.2671], ["O", 0.5959, 0.2912, 0.831], ["Ti", 0.1491, 0.1474, 0.6831], ["O", 0.8897, 0.3585, 0.7985], ["O", 0.7761, 0.171, 0.8562], ["Ti", 0.0196, 0.826, 0.6833], ["Al", 0.5693, 0.5299, 0.7426], ["Ti", 0.8893, 0.7784, 0.8967], ["O", 0.9201, 0.3699, 0.9061], ["Ti", 0.3098, 0.9931, 0.7293], ["O", 0.6226, 0.6725, 0.7148], ["N", 0.9928, 0.9996, 0.664], ["Ti", 0.2975, 0.2784, 0.7494], ["O", 0.2336, 0.2319, 0.9163], ["Ti", 0.1256, 0.1912, 0.8813], ["O", 0.1669, 0.9915, 0.7023], ["O", 0.6828, 0.233, 0.758], ["Ti", 0.6672, 0.1522, 0.6868], ["Al", 0.9493, 0.0806, 0.7401], ["Al", 0.0868, 0.9279, 0.7726], ["Ti", 0.5478, 0.7388, 0.8784], ["O", 0.1624, 0.829, 0.7566], ["N", 0.9601, 0.1392, 0.9026], ["O", 0.0647, 0.9061, 0.9094], ["N", 0.3852, 0.1705, 0.9539], ["N", 0.5113, 0.0044, 0.6638], ["O", 0.1008, 0.5771, 0.85], ["O", 0.11, 0.1912, 0.7201], ["O", 0.3262, 0.6972, 0.961], ["Ti", 0.4464, 0.8527, 0.6877], ["Al", 0.4512, 0.2582, 0.8074], ["O", 0.4119, 0.3852, 0.7174], ["O", 0.831, 0.7042, 0.6647], ["O", 0.9862, 0.6929, 0.713], ["O", 0.6684, 0.44, 0.7227], ["O", 0.2306, 0.0833, 0.7569], ["N", 0.0696, 0.0398, 0.9598], ["O", 0.9087, 0.8429, 0.8605], ["Al", 0.8237, 0.1834, 0.8929], ["O", 0.4984, 0.606, 0.7656], ["O", 0.4977, 0.8364, 0.9094], ["N", 0.4747, 0.3295, 0.7698], ["O", 0.4304, 0.822, 0.8064], ["O", 0.6918, 0.7283, 0.9069], ["O", 0.7378, 0.8083, 0.806], ["Al", 0.6622, 0.6741, 0.6776], ["O", 0.175, 0.6868, 0.9092], ["Ti", 0.7357, 0.2374, 0.8246], ["Al", 0.3387, 0.8378, 0.8926], ["Al", 0.3288, 0.555, 0.775], ["O", 0.8845, 0.1742, 0.7575], ["O", 0.8087, 0.6836, 0.9585], ["O", 0.506, 0.4905, 0.9541], ["O", 0.6705, 0.8302, 0.6621], ["O", 0.6811, 0.3026, 0.9597], ["Ti", 0.1494, 0.6641, 0.9469], ["O", 0.6625, 0.0712, 0.8032], ["O", 0.8468, 0.2952, 0.71], ["O", 0.2769, 0.8687, 0.8576], ["Ti", 0.0467, 0.1836, 0.9419], ["Ti", 0.1966, 0.0023, 0.9376], ["O", 0.6877, 0.1632, 0.9176], ["O", 0.4626, 0.1636, 0.7158], ["O", 0.6087, 0.0172, 0.7154], ["O", 0.3689, 0.7054, 0.6634], ["Al", 0.6273, 0.0475, 0.7592], ["O", 0.4069, 0.3564, 0.8319], ["O", 0.525, 0.3697, 0.8984], ["Al", 0.3252, 0.453, 0.8423], ["Ti", 0.2028, 0.968, 0.8371], ["Al", 0.3068, 0.8169, 0.7777], ["Ti", 0.8374, 0.749, 0.8244], ["O", 0.2636, 0.6587, 0.7583], ["O", 0.9432, 0.9413, 0.7616], ["O", 0.2326, 0.3703, 0.7692], ["O", 0.851, 0.4378, 0.8492], ["O", 0.049, 0.8915, 0.8109], ["O", 0.6317, 0.2941, 0.6659], ["Ti", 0.564, 0.4322, 0.8597], ["Ti", 0.7352, 0.8137, 0.7469], ["O", 0.76, 0.6506, 0.7555], ["O", 0.4327, 0.98, 0.7599], ["O", 0.9903, 0.4988, 0.9596], ["O", 0.9716, 0.4609, 0.6597], ["O", 0.5242, 0.9906, 0.9628], ["Ti", 0.9677, 0.5168, 0.8795], ["Al", 0.4963, 0.8326, 0.9475], ["O", 0.6133, 0.7828, 0.9618], ["O", 0.4682, 0.5479, 0.8675], ["O", 0.3347, 0.0774, 0.8122], ["O", 0.7088, 0.5924, 0.8491], ["Al", 0.8714, 0.3241, 0.7544], ["O", 0.3669, 0.9856, 0.9156], ["Ti", 0.2893, 0.7119, 0.8337], ["O", 0.1705, 0.3449, 0.9608], ["Al", 0.6545, 0.6607, 0.9437], ["O", 0.1244, 0.5189, 0.7103], ["O", 0.1645, 0.7164, 0.8055], ["O", 0.1254, 0.3021, 0.6652], ["Al", 0.828, 0.3125, 0.9415], ["O", 0.9029, 0.6229, 0.8964], ["O", 0.2931, 0.8303, 0.7106], ["Al", 0.822, 0.9802, 0.6774], ["Ti", 0.4983, 0.345, 0.6839], ["O", 0.1728, 0.3466, 0.8616], ["O", 0.1252, 0.8025, 0.6589], ["O", 0.6201, 0.8523, 0.8491], ["Al", 0.6237, 0.8877, 0.808], ["O", 0.9499, 0.5156, 0.7523], ["O", 0.3589, 0.7016, 0.8701], ["O", 0.3284, 0.21, 0.6633], ["O", 0.8839, 0.2004, 0.9599], ["Al", 0.5692, 0.2821, 0.7441], ["Al", 0.1296, 0.657, 0.7322], ["Al", 0.5231, 0.1183, 0.9371], ["O", 0.1805, 0.0846, 0.8602], ["Al", 0.4161, 0.3274, 0.9305], ["O", 0.8814, 0.6205, 0.807], ["Al", 0.842, 0.5754, 0.7355], ["Ti", 0.0156, 0.3796, 0.6877], ["N", 0.8187, 0.9417, 0.716], ["Ti", 0.9797, 0.5412, 0.8142], ["O", 0.3022, 0.5542, 0.8154], ["O", 0.6416, 0.8958, 0.7662], ["O", 0.1595, 0.8294, 0.9608], ["O", 0.8075, 0.1284, 0.6639], ["N", 0.5414, 0.5003, 0.6628]]}, "structure_after_r2scan": {"lattice_angstrom": [[9.567, 5.524, 0.0], [-9.567, 5.524, 0.0], [0.0, 0.0, 45.112]], "sites_fractional": [["Ga", 0.9964, 0.4978, 0.6206], ["Ga", 0.1628, 0.8295, 0.6194], ["Ga", 0.9983, 0.9981, 0.6212], ["Ga", 0.1599, 0.33, 0.6236], ["Ga", 0.3354, 0.6688, 0.6235], ["Ga", 0.3322, 0.1695, 0.6217], ["Ga", 0.5003, 0.4975, 0.6221], ["Ga", 0.6619, 0.8317, 0.6198], ["Ga", 0.4985, 0.9996, 0.6224], ["Ga", 0.6637, 0.3307, 0.6241], ["Ga", 0.831, 0.6695, 0.6228], ["Ga", 0.8299, 0.1638, 0.6216], ["N", 0.1668, 0.6632, 0.6077], ["N", 0.3309, 0.0008, 0.6085], ["N", 0.165, 0.167, 0.6078], ["N", 0.3302, 0.4975, 0.6098], ["N", 0.4977, 0.8339, 0.6069], ["N", 0.4997, 0.3308, 0.6075], ["N", 0.6646, 0.6664, 0.607], ["N", 0.8313, 0.9987, 0.6073], ["N", 0.666, 0.1676, 0.608], ["N", 0.8278, 0.5005, 0.609], ["N", 0.9963, 0.8319, 0.6065], ["N", 0.9964, 0.329, 0.6072], ["Ga", 0.1673, 0.6658, 0.5644], ["Ga", 0.3336, 0.0008, 0.5647], ["Ga", 0.1666, 0.1672, 0.5646], ["Ga", 0.3327, 0.4996, 0.5655], ["Ga", 0.4994, 0.8334, 0.5642], ["Ga", 0.5005, 0.3331, 0.5645], ["Ga", 0.6667, 0.6665, 0.5642], ["Ga", 0.8333, 0.0002, 0.5642], ["Ga", 0.6668, 0.1673, 0.5648], ["Ga", 0.8316, 0.5, 0.5651], ["Ga", 0.9987, 0.833, 0.5639], ["Ga", 0.9999, 0.3322, 0.5644], ["N", 0.0, 0.5, 0.5502], ["N", 0.1667, 0.8333, 0.5502], ["N", 0.0, 0.0, 0.5502], ["N", 0.1667, 0.3333, 0.5502], ["N", 0.3333, 0.6667, 0.5502], ["N", 0.3333, 0.1667, 0.5502], ["N", 0.5, 0.5, 0.5502], ["N", 0.6667, 0.8333, 0.5502], ["N", 0.5, 0.0, 0.5502], ["N", 0.6667, 0.3333, 0.5502], ["N", 0.8333, 0.6667, 0.5502], ["N", 0.8333, 0.1667, 0.5502], ["Ga", 0.0, 0.5, 0.5068], ["Ga", 0.1667, 0.8333, 0.5068], ["Ga", 0.0, 0.0, 0.5068], ["Ga", 0.1667, 0.3333, 0.5068], ["Ga", 0.3333, 0.6667, 0.5068], ["Ga", 0.3333, 0.1667, 0.5068], ["Ga", 0.5, 0.5, 0.5068], ["Ga", 0.6667, 0.8333, 0.5068], ["Ga", 0.5, 0.0, 0.5068], ["Ga", 0.6667, 0.3333, 0.5068], ["Ga", 0.8333, 0.6667, 0.5068], ["Ga", 0.8333, 0.1667, 0.5068], ["N", 0.1667, 0.6667, 0.4926], ["N", 0.3333, 1.0, 0.4926], ["N", 0.1667, 0.1667, 0.4926], ["N", 0.3333, 0.5, 0.4926], ["N", 0.5, 0.8333, 0.4926], ["N", 0.5, 0.3333, 0.4926], ["N", 0.6667, 0.6667, 0.4926], ["N", 0.8333, 1.0, 0.4926], ["N", 0.6667, 0.1667, 0.4926], ["N", 0.8333, 0.5, 0.4926], ["N", 0.0, 0.8333, 0.4926], ["N", 1.0, 0.3333, 0.4926], ["Ga", 0.1667, 0.6667, 0.4492], ["Ga", 0.3333, 1.0, 0.4492], ["Ga", 0.1667, 0.1667, 0.4492], ["Ga", 0.3333, 0.5, 0.4492], ["Ga", 0.5, 0.8333, 0.4492], ["Ga", 0.5, 0.3333, 0.4492], ["Ga", 0.6667, 0.6667, 0.4492], ["Ga", 0.8333, 1.0, 0.4492], ["Ga", 0.6667, 0.1667, 0.4492], ["Ga", 0.8333, 0.5, 0.4492], ["Ga", 0.0, 0.8333, 0.4492], ["Ga", 1.0, 0.3333, 0.4492], ["N", 0.0, 0.5, 0.4351], ["N", 0.1667, 0.8333, 0.4351], ["N", 0.0, 0.0, 0.4351], ["N", 0.1667, 0.3333, 0.4351], ["N", 0.3333, 0.6667, 0.4351], ["N", 0.3333, 0.1667, 0.4351], ["N", 0.5, 0.5, 0.4351], ["N", 0.6667, 0.8333, 0.4351], ["N", 0.5, 0.0, 0.4351], ["N", 0.6667, 0.3333, 0.4351], ["N", 0.8333, 0.6667, 0.4351], ["N", 0.8333, 0.1667, 0.4351], ["Ga", 0.0, 0.5, 0.3917], ["Ga", 0.1667, 0.8333, 0.3917], ["Ga", 0.0, 0.0, 0.3917], ["Ga", 0.1667, 0.3333, 0.3917], ["Ga", 0.3333, 0.6667, 0.3917], ["Ga", 0.3333, 0.1667, 0.3917], ["Ga", 0.5, 0.5, 0.3917], ["Ga", 0.6667, 0.8333, 0.3917], ["Ga", 0.5, 0.0, 0.3917], ["Ga", 0.6667, 0.3333, 0.3917], ["Ga", 0.8333, 0.6667, 0.3917], ["Ga", 0.8333, 0.1667, 0.3917], ["N", 0.1667, 0.6667, 0.3775], ["N", 0.3333, 1.0, 0.3775], ["N", 0.1667, 0.1667, 0.3775], ["N", 0.3333, 0.5, 0.3775], ["N", 0.5, 0.8333, 0.3775], ["N", 0.5, 0.3333, 0.3775], ["N", 0.6667, 0.6667, 0.3775], ["N", 0.8333, 1.0, 0.3775], ["N", 0.6667, 0.1667, 0.3775], ["N", 0.8333, 0.5, 0.3775], ["N", 0.0, 0.8333, 0.3775], ["N", 1.0, 0.3333, 0.3775], ["H", 0.3333, 1.0, 0.3549], ["H", 0.1667, 0.1667, 0.3549], ["H", 0.3333, 0.5, 0.3549], ["H", 0.5, 0.8333, 0.3549], ["H", 0.6667, 0.6667, 0.3549], ["H", 0.6667, 0.1667, 0.3549], ["H", 0.8333, 0.5, 0.3549], ["H", 0.0, 0.8333, 0.3549], ["H", 1.0, 0.3333, 0.3549], ["Ga", 0.9959, 0.4959, 0.0014], ["Ga", 0.1669, 0.8373, 0.0025], ["Ga", 0.0103, 0.004, 0.9991], ["Ga", 0.1696, 0.335, 0.0004], ["Ga", 0.3341, 0.6678, 0.0022], ["Ga", 0.3423, 0.1703, 0.9957], ["Ga", 0.4996, 0.4967, 0.9977], ["Ga", 0.6661, 0.8294, 0.0016], ["Ga", 0.5042, 0.0023, 0.0028], ["Ga", 0.6693, 0.3332, 0.9991], ["Ga", 0.8328, 0.6689, 0.9977], ["Ga", 0.8383, 0.1682, 0.0001], ["N", 0.1649, 0.6662, 0.0142], ["N", 0.3359, 0.0028, 0.0142], ["N", 0.1772, 0.1717, 0.0144], ["N", 0.3378, 0.5027, 0.0135], ["N", 0.501, 0.8332, 0.0156], ["N", 0.5038, 0.335, 0.013], ["N", 0.664, 0.6621, 0.0141], ["N", 0.8365, 0.9987, 0.0128], ["N", 0.6723, 0.1683, 0.015], ["N", 0.8329, 0.5026, 0.0136], ["N", 0.9985, 0.833, 0.0143], ["N", 0.0027, 0.3348, 0.0153], ["Ga", 0.1659, 0.6663, 0.0579], ["Ga", 0.3337, 0.0018, 0.0575], ["Ga", 0.169, 0.1674, 0.057], ["Ga", 0.3344, 0.4997, 0.0572], ["Ga", 0.5004, 0.8335, 0.0584], ["Ga", 0.4999, 0.3332, 0.0566], ["Ga", 0.666, 0.6649, 0.0572], ["Ga", 0.8343, 0.0002, 0.057], ["Ga", 0.6682, 0.1678, 0.0578], ["Ga", 0.8325, 0.5006, 0.057], ["Ga", 0.9985, 0.833, 0.0574], ["Ga", 0.0006, 0.3334, 0.058], ["N", 0.0, 0.5, 0.0718], ["N", 0.1667, 0.8333, 0.0718], ["N", 0.0, 0.0, 0.0718], ["N", 0.1667, 0.3333, 0.0718], ["N", 0.3333, 0.6667, 0.0718], ["N", 0.3333, 0.1667, 0.0718], ["N", 0.5, 0.5, 0.0718], ["N", 0.6667, 0.8333, 0.0718], ["N", 0.5, 0.0, 0.0718], ["N", 0.6667, 0.3333, 0.0718], ["N", 0.8333, 0.6667, 0.0718], ["N", 0.8333, 0.1667, 0.0718], ["Ga", 0.0, 0.5, 0.1151], ["Ga", 0.1667, 0.8333, 0.1151], ["Ga", 0.0, 0.0, 0.1151], ["Ga", 0.1667, 0.3333, 0.1151], ["Ga", 0.3333, 0.6667, 0.1151], ["Ga", 0.3333, 0.1667, 0.1151], ["Ga", 0.5, 0.5, 0.1151], ["Ga", 0.6667, 0.8333, 0.1151], ["Ga", 0.5, 0.0, 0.1151], ["Ga", 0.6667, 0.3333, 0.1151], ["Ga", 0.8333, 0.6667, 0.1151], ["Ga", 0.8333, 0.1667, 0.1151], ["N", 0.1667, 0.6667, 0.1293], ["N", 0.3333, 1.0, 0.1293], ["N", 0.1667, 0.1667, 0.1293], ["N", 0.3333, 0.5, 0.1293], ["N", 0.5, 0.8333, 0.1293], ["N", 0.5, 0.3333, 0.1293], ["N", 0.6667, 0.6667, 0.1293], ["N", 0.8333, 1.0, 0.1293], ["N", 0.6667, 0.1667, 0.1293], ["N", 0.8333, 0.5, 0.1293], ["N", 0.0, 0.8333, 0.1293], ["N", 1.0, 0.3333, 0.1293], ["Ga", 0.1667, 0.6667, 0.1727], ["Ga", 0.3333, 1.0, 0.1727], ["Ga", 0.1667, 0.1667, 0.1727], ["Ga", 0.3333, 0.5, 0.1727], ["Ga", 0.5, 0.8333, 0.1727], ["Ga", 0.5, 0.3333, 0.1727], ["Ga", 0.6667, 0.6667, 0.1727], ["Ga", 0.8333, 1.0, 0.1727], ["Ga", 0.6667, 0.1667, 0.1727], ["Ga", 0.8333, 0.5, 0.1727], ["Ga", 0.0, 0.8333, 0.1727], ["Ga", 1.0, 0.3333, 0.1727], ["N", 0.0, 0.5, 0.1869], ["N", 0.1667, 0.8333, 0.1869], ["N", 0.0, 0.0, 0.1869], ["N", 0.1667, 0.3333, 0.1869], ["N", 0.3333, 0.6667, 0.1869], ["N", 0.3333, 0.1667, 0.1869], ["N", 0.5, 0.5, 0.1869], ["N", 0.6667, 0.8333, 0.1869], ["N", 0.5, 0.0, 0.1869], ["N", 0.6667, 0.3333, 0.1869], ["N", 0.8333, 0.6667, 0.1869], ["N", 0.8333, 0.1667, 0.1869], ["Ga", 0.0, 0.5, 0.2303], ["Ga", 0.1667, 0.8333, 0.2303], ["Ga", 0.0, 0.0, 0.2303], ["Ga", 0.1667, 0.3333, 0.2303], ["Ga", 0.3333, 0.6667, 0.2303], ["Ga", 0.3333, 0.1667, 0.2303], ["Ga", 0.5, 0.5, 0.2303], ["Ga", 0.6667, 0.8333, 0.2303], ["Ga", 0.5, 0.0, 0.2303], ["Ga", 0.6667, 0.3333, 0.2303], ["Ga", 0.8333, 0.6667, 0.2303], ["Ga", 0.8333, 0.1667, 0.2303], ["N", 0.1667, 0.6667, 0.2445], ["N", 0.3333, 1.0, 0.2445], ["N", 0.1667, 0.1667, 0.2445], ["N", 0.3333, 0.5, 0.2445], ["N", 0.5, 0.8333, 0.2445], ["N", 0.5, 0.3333, 0.2445], ["N", 0.6667, 0.6667, 0.2445], ["N", 0.8333, 1.0, 0.2445], ["N", 0.6667, 0.1667, 0.2445], ["N", 0.8333, 0.5, 0.2445], ["N", 0.0, 0.8333, 0.2445], ["N", 1.0, 0.3333, 0.2445], ["H", 0.3333, 1.0, 0.2671], ["H", 0.1667, 0.1667, 0.2671], ["H", 0.3333, 0.5, 0.2671], ["H", 0.5, 0.8333, 0.2671], ["H", 0.6667, 0.6667, 0.2671], ["H", 0.6667, 0.1667, 0.2671], ["H", 0.8333, 0.5, 0.2671], ["H", 0.0, 0.8333, 0.2671], ["H", 1.0, 0.3333, 0.2671], ["O", 0.5943, 0.2908, 0.8303], ["Ti", 0.1496, 0.1462, 0.6828], ["O", 0.8838, 0.3567, 0.7985], ["O", 0.7733, 0.1681, 0.8559], ["Ti", 0.0174, 0.8257, 0.6833], ["Al", 0.5647, 0.5258, 0.7438], ["Ti", 0.8871, 0.7836, 0.8965], ["O", 0.9162, 0.3684, 0.9059], ["Ti", 0.3045, 0.9899, 0.7292], ["O", 0.6212, 0.6694, 0.7151], ["N", 0.9921, 0.9977, 0.6638], ["Ti", 0.2951, 0.276, 0.7491], ["O", 0.2293, 0.2253, 0.9161], ["Ti", 0.1221, 0.1865, 0.8814], ["O", 0.1679, 0.9907, 0.7014], ["O", 0.6801, 0.2264, 0.7569], ["Ti", 0.6631, 0.1482, 0.6872], ["Al", 0.9502, 0.0783, 0.7403], ["Al", 0.0851, 0.9254, 0.7731], ["Ti", 0.5425, 0.7356, 0.8784], ["O", 0.158, 0.8255, 0.7564], ["N", 0.9549, 0.1345, 0.9026], ["O", 0.0663, 0.9098, 0.9077], ["N", 0.3833, 0.1705, 0.9537], ["N", 0.5078, 0.0006, 0.6638], ["O", 0.0979, 0.5801, 0.8506], ["O", 0.1108, 0.1869, 0.7198], ["O", 0.3256, 0.6988, 0.9606], ["Ti", 0.4429, 0.8498, 0.6883], ["Al", 0.4509, 0.2609, 0.807], ["O", 0.4082, 0.3823, 0.717], ["O", 0.83, 0.704, 0.6642], ["O", 0.9821, 0.6916, 0.7129], ["O", 0.6649, 0.4364, 0.7216], ["O", 0.2284, 0.0801, 0.7567], ["N", 0.0618, 0.0354, 0.9588], ["O", 0.8994, 0.8454, 0.8602], ["Al", 0.8197, 0.1819, 0.8927], ["O", 0.4948, 0.6067, 0.7655], ["O", 0.495, 0.8376, 0.909], ["N", 0.4768, 0.3324, 0.769], ["O", 0.4265, 0.8161, 0.8053], ["O", 0.6883, 0.7271, 0.9067], ["O", 0.736, 0.8069, 0.8051], ["Al", 0.6622, 0.6734, 0.6781], ["O", 0.1717, 0.6887, 0.9089], ["Ti", 0.7309, 0.2336, 0.8245], ["Al", 0.3367, 0.8378, 0.8924], ["Al", 0.3252, 0.5526, 0.7756], ["O", 0.9017, 0.1845, 0.7572], ["O", 0.806, 0.6814, 0.9583], ["O", 0.5029, 0.4904, 0.9539], ["O", 0.6712, 0.8279, 0.6617], ["O", 0.6801, 0.3044, 0.9595], ["Ti", 0.1487, 0.6665, 0.9467], ["O", 0.6569, 0.0677, 0.8027], ["O", 0.8408, 0.2877, 0.709], ["O", 0.2831, 0.8713, 0.8568], ["Ti", 0.0403, 0.1811, 0.9419], ["Ti", 0.194, 0.0038, 0.9368], ["O", 0.6834, 0.1622, 0.9172], ["O", 0.4599, 0.1598, 0.7159], ["O", 0.6016, 0.0102, 0.7152], ["O", 0.3688, 0.7039, 0.6634], ["Al", 0.6138, 0.0393, 0.7592], ["O", 0.4057, 0.3578, 0.8315], ["O", 0.5207, 0.3667, 0.8984], ["Al", 0.3208, 0.4502, 0.8429], ["Ti", 0.2053, 0.9696, 0.8366], ["Al", 0.2999, 0.8099, 0.7774], ["Ti", 0.8346, 0.7478, 0.8244], ["O", 0.2562, 0.6518, 0.7579], ["O", 0.9426, 0.9385, 0.7615], ["O", 0.2318, 0.3681, 0.7689], ["O", 0.8485, 0.4367, 0.8494], ["O", 0.0489, 0.8899, 0.8113], ["O", 0.6278, 0.2901, 0.6654], ["Ti", 0.5609, 0.4314, 0.8598], ["Ti", 0.7341, 0.8107, 0.7469], ["O", 0.7564, 0.6459, 0.7556], ["O", 0.4252, 0.9729, 0.7597], ["O", 0.9911, 0.5009, 0.9593], ["O", 0.9626, 0.4505, 0.6591], ["O", 0.5211, 0.9908, 0.9623], ["Ti", 0.9642, 0.5176, 0.8798], ["Al", 0.4958, 0.8337, 0.9471], ["O", 0.6127, 0.7837, 0.9614], ["O", 0.4636, 0.5442, 0.8679], ["O", 0.3337, 0.0795, 0.8111], ["O", 0.7043, 0.5906, 0.848], ["Al", 0.8697, 0.3208, 0.7551], ["O", 0.3626, 0.9858, 0.9151], ["Ti", 0.2883, 0.7117, 0.8339], ["O", 0.1699, 0.3432, 0.9601], ["Al", 0.6524, 0.6599, 0.9435], ["O", 0.1205, 0.5178, 0.7088], ["O", 0.1626, 0.7135, 0.8057], ["O", 0.1209, 0.2976, 0.6647], ["Al", 0.8239, 0.3108, 0.9412], ["O", 0.9, 0.6275, 0.8951], ["O", 0.2876, 0.8262, 0.7103], ["Al", 0.8207, 0.9783, 0.6775], ["Ti", 0.5006, 0.3472, 0.684], ["O", 0.1681, 0.342, 0.8619], ["O", 0.121, 0.7995, 0.6587], ["O", 0.6124, 0.8456, 0.8484], ["Al", 0.6199, 0.8838, 0.8075], ["O", 0.9446, 0.5097, 0.7508], ["O", 0.3534, 0.6956, 0.8706], ["O", 0.3291, 0.2105, 0.6631], ["O", 0.881, 0.1997, 0.9596], ["Al", 0.5684, 0.2796, 0.7436], ["Al", 0.1236, 0.6518, 0.7318], ["Al", 0.5188, 0.1175, 0.9366], ["O", 0.1792, 0.0844, 0.8592], ["Al", 0.4125, 0.3264, 0.9306], ["O", 0.881, 0.6205, 0.8067], ["Al", 0.8382, 0.5723, 0.7351], ["Ti", 0.0102, 0.3739, 0.6874], ["N", 0.8179, 0.9394, 0.7159], ["Ti", 0.9755, 0.5383, 0.8153], ["O", 0.2979, 0.5502, 0.8158], ["O", 0.6419, 0.8966, 0.7656], ["O", 0.1587, 0.8319, 0.9604], ["O", 0.8033, 0.1236, 0.6635], ["N", 0.5421, 0.5003, 0.6626]]}, "definitions": "The barrier for holes is the channel's valence edge less the insulator's, and that for electrons is the insulator's conduction edge less the channel's. By our own rule, the glass's valence edge passes over one filled level for every 20 anions, which in oxides usually puts it 0.2 to 0.7 eV under the highest, and with nitrogen can put it further. Its conduction edge passes over up to as many empty levels that are spread over fewer than ten atoms.", "run_times": ["r²SCAN and HSE06 on the channel's crystal (4 atoms): 11 s on 16 vCPUs (Intel Xeon).", "melt, quench and vibrations of the glass with PET-MAD, 6 runs (112 atoms): 2,227 to 2,305 s each on 4 vCPUs (AMD EPYC).", "r²SCAN relaxation of the glass in the DFT code, 6 runs (112 atoms): 220 to 938 s each on 16 vCPUs (AMD EPYC).", "levels of the glass in the DFT code, once with HSE06 and twice with dielectric-dependent PBE0, 6 runs (112 atoms): 280 to 652 s each on 16 vCPUs (AMD EPYC).", "melt and quench of the insulator on the channel with PET-MAD, 10 runs (294 atoms): 1,378 to 2,989 s each on 16 vCPUs (AMD EPYC).", "r²SCAN relaxation of the stack in the DFT code, 10 runs (384 atoms): 382 to 1,257 s each on 16 vCPUs (AMD EPYC, Intel Xeon)."]}